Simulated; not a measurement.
{"formula": "YScZn", "space_group": "I4mm", "property": "a calculation that gave no result", "of": {"calculation": "magnetocrystalline anisotropy", "settings": {"functional": "r2SCAN", "self-consistent": false}}, "method": {"name": "magnetocrystalline anisotropy, for the crystal as relaxed in r²SCAN", "program": "dft"}, "caution": "The crystal's structure or ground state is in some doubt; see the notes after the results.", "structure": {"cell": {"a": 3.447, "c": 11.848}, "sites": [["Y", "2a", 0, 0, 0], ["Sc", "2a", 0, 0, 0.2897], ["Zn", "2a", 0, 0, 0.6623]], "relaxed_in": "r²SCAN", "starting_structure": "a calculated one from the Alexandria database"}, "ground_state": {"method": "r²SCAN", "program": "dft", "energy_above_hull_meV_per_atom": 57, "magnetic_order": "antiferromagnetic"}, "notes_on_the_results": {"notes": ["The anisotropy is not settled, since the spins' response to spin–orbit coupling could not be solved.", "The remaining notes are on the crystal's structure and ground state.", "Another structure of this formula, one from OQMD in space group Pnma, lies 53 meV per atom below the crystal.", "DFT often gives a metal weak moments that the real one lacks, so this one's may not be real."]}, "run_times": {"this_calculation": ["r²SCAN single point with force-theorem magnetic anisotropy, stopped by an error, 2 runs (6 atoms, 288 k-points, spin-polarised): 1.7 to 2.0 min each on 16 vCPUs (Intel Xeon)."]}}